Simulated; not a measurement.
{"formula": "Y2PdAl6Si4", "space_group": "R-3m", "property": "optical response and colour of a metal", "method": {"name": "r²SCAN", "program": "dft", "known_error": "In our tests on 21 metals, its reflectance near 633 nm missed the measured one by 4 percentage points in the median, but by 19 to 28 in copper, TiN and AuAl₂, and in an earlier test by 38 in VN."}, "notes": ["The spectrum is that of independent particles, without local fields or spin–orbit coupling. The free electrons' damping isn't calculated, but taken as 0.1 eV. The transitions between bands are smeared by 0.1 eV, and their lifetimes, which would smooth peaks and dips, are left out.", "A reflectance is a flat surface's at normal incidence, and the colour is that of its mirror reflection in daylight. They and ε are means over polarisations. The film is free-standing and has that mean ε, and the sunlight is AM1.5G. The sphere is far smaller than the wavelength, and a value for a range is a mean over photon energy. The dip is the lowest clear local minimum from 390 to 750 nm, and its place is only rough.", "The lowest plasmon is taken as the first energy at which ε₁ rises through zero with an ε₂ under 2, or under 5 if that zero is sharp. The strongest peak of energy loss can lie far higher. Over 8 eV ε₁ often grazes zero, so the plasmon can be many eV wide, and another zero could have counted. Its energy hasn't been tested against measurement."], "structure": {"cell": {"a": 4.144, "c": 50.922}, "sites": [["Y", "6c", 0, 0, 0.4337], ["Pd", "3a", 0, 0, 0], ["Al", "6c", 0, 0, 0.0495], ["Al", "6c", 0, 0, 0.1848], ["Al", "6c", 0, 0, 0.3181], ["Si", "6c", 0, 0, 0.1351], ["Si", "6c", 0, 0, 0.2665]], "relaxed_in": "r²SCAN", "starting_structure": "a calculated one, made by putting other elements into a structure from the Materials Project or the Crystallography Open Database and relaxing it with the learned potential PET-OMat"}, "values": {"unscreened_plasma_energy_of_free_electrons_eV": 3.97, "least_unscreened_plasma_energy_over_polarisations_eV": 2.02, "polarisation_of_plasmon_and_onset": "across c", "lowest_plasmon_eV": 15.71, "interband_onset_eV": null, "reflectance_percent": {"450 nm": 47, "550 nm": 53, "633 nm": 52, "650 nm": 52}, "permittivity_at_633_nm": {"ε1": 8.3, "ε2": 24}, "dip_in_reflectance": {"wavelength_nm": 480, "reflectance_percent": 46}, "interband_ε2": {"0.5 eV": 16, "0.75 eV": 19, "1 eV": 24, "1.25 eV": 17, "1.5 eV": 16, "2 eV": 23, "3 eV": 17, "5 eV": 11}, "colour_CIELAB": {"L*": 77, "a*": 1, "b*": 5, "C*": 5}, "sunlight_absorbed_by_an_opaque_piece_percent": 48, "daylight_through_a_10_nm_film_percent": 22, "width_of_hyperbolic_range_eV": 0.15, "absorption_of_a_small_sphere_in_water_um2_per_um3": {"400 to 700 nm": 12, "700 to 1350 nm": 5.8}, "mean_interband_ε2_from_800_to_2500_nm": 19}, "ground_state": {"method": "r²SCAN", "program": "dft", "energy_above_hull_meV_per_atom": 0, "magnetic_order": "none"}, "notes_on_the_results": {"notes": ["The free electrons' plasma energy is 3.97 eV (4.7 across c and 2.0 along c). The plasmon is given for light polarised across c, where the crystal conducts best. That polarisation's ε₁ first rises through zero at 1.28 eV, but with an ε₂ of 14 that is too damped to count as a plasmon. The lowest zero that is sharp, or has little loss, is the plasmon at 15.71 eV.", "Up to 8 eV, the mean ε₂ of the transitions between bands has local peaks of 24 at 1.0 eV and 23 at 2.0 eV. For light polarised across c, the ε₂ of the transitions between bands is already over 1 at 0.3 eV, the lowest energy that is looked at, so no onset is given. A clear window, in which it stays under 1 just above the plasmon, is looked for only where the plasmon lies under 5 eV.", "At 633 nm, depending on the polarisation, it reflects 54% across c and 50% along c, a contrast of 3 points by the unrounded values.", "Between 0.5 and 5 eV, a small sphere of it in water absorbs with its most prominent peak at 1.28 eV, where its cross-section for each volume is 7.5 μm² per μm³ and ε is 0.16 + 13i for the polarisation that absorbs most. By 5 eV that cross-section has risen further, to 45. The sphere's plasmon needs ε₁ near −3.5 and a small ε₂.", "From 0.43 eV to 0.58 eV the crystal is hyperbolic: ε₁ is negative for one polarisation and positive for another, and in both larger in size than ε₂. The loss matters least at 0.48 eV, where ε is −64 + 33i across c and 24 + 20i along c. Its lower end is set by the positive ε₁, and just beyond it ε is 17 + 17i along c. Its upper end is set by the positive ε₁, and just beyond it ε is 24 + 24i along c."]}, "run_times": {"this_property": ["r²SCAN single point with independent-particle optics (13 atoms, 242 k-points, 121-point k-mesh for the optics, 127 bands, k·p interpolation between the k-points): 66 s on 4 vCPUs (AMD EPYC)."]}}